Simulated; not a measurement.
{"formula": "PdAuBi", "space_group": "Cmcm", "property": "band gap", "method": {"name": "HSE06, without phonons or spin–orbit coupling, but for the values that name the coupling", "program": "dft", "known_error": "In our tests HSE06 closed several narrow gaps, of up to 0.3 eV, and an optical one of 0.75 eV. A zero can also be false where the real crystal has a lower symmetry."}, "caution": "The crystal's structure or ground state is in some doubt; see the notes after the results.", "structure": {"cell": {"a": 3.934, "b": 11.29, "c": 5.591}, "sites": [["Pd", "4c", 0, 0.3723, 0.25], ["Au", "4a", 0, 0, 0], ["Bi", "4c", 0, 0.6961, 0.25]], "relaxed_in": "r²SCAN", "starting_structure": "a calculated one from the Alexandria database"}, "values": {"band_gap_eV": 0.0, "band_gap_with_spin_orbit_eV": 0.0}, "ground_state": {"method": "r²SCAN", "program": "dft", "energy_above_hull_meV_per_atom": 50, "band_gap_eV": 0.0, "band_gap_with_spin_orbit_eV": 0.0, "magnetic_order": "none"}, "notes_on_the_results": {"notes": ["When HSE06 is made self-consistent with spin–orbit coupling, there is still no gap.", "The remaining notes are on the crystal's structure and ground state.", "The crystal's relaxation moved far from the starting structure."]}, "run_times": {"this_property": ["HSE06 single point with band energies (6 atoms, 144 k-points, bands at 5 k-points): 25 s on 16 vCPUs (AMD EPYC).", "r²SCAN+SOC single point with band energies (6 atoms, 216 k-points, with a search for the band edges over many further k-points): 18 s on 16 vCPUs (AMD EPYC).", "HSE06+SOC single point with band energies (6 atoms, 144 k-points, bands at 3 k-points): 3.0 min on 16 vCPUs (AMD EPYC).", "Together these used 59 vCPU-minutes."]}}